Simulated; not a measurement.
{"formula": "LaScAs2", "space_group": "R-3m", "property": "Bader charges", "method": {"name": "r²SCAN, with Bader's analysis of the density", "program": "our DFT code", "known_error": "In our tests on over 100 crystals, our DFT code's and VASP's mean charges of an element differed by 0.01 e in the median, and by about 0.3 e at most, in perchlorates, where our DFT code's match a calculation with all the electrons."}, "notes": ["A Bader charge is not an oxidation state: in a salt it's usually smaller, and in an alloy it also counts how the atoms share the space.", "Our own script averages the atoms' charges, and gives any maximum of the density on a bond between two like atoms of a non-metal or metalloid to those atoms.", "Electrons between the atoms, as in an electride, count as an atom's unless the density has a maximum there."], "values": {"mean_charges_e": {"La": 1.64, "Sc": 1.7, "As": -1.67}, "mean_basin_volumes_Å3": {"La": 22.2, "Sc": 11.8, "As": 32.9}}, "structure": {"cell": {"a": 4.142, "c": 20.149}, "sites": [["La", "3a", 0, 0, 0], ["Sc", "3b", 0, 0, 0.5], ["As", "6c", 0, 0, 0.2405]], "relaxed_in": "r²SCAN", "starting_structure": "a calculated one from the Alexandria database"}, "ground_state": {"method": "r²SCAN", "program": "our DFT code", "energy_above_hull_meV_per_atom": 56, "magnetic_order": "none"}, "run_times": {"this_property": ["Our DFT code, r²SCAN single point with Bader charges (4 atoms, 2,048 k-points): 23 s on 4 vCPUs (AMD EPYC)."]}}